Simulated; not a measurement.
{"step": "C2H5* → CH3CH* + H*", "face": "Al₃Ta(110)", "about": "Part of a network of reactions for the thermal atomic layer deposition of Al3Ta on itself. The slab was cut from the crystal at rev-vdW-DF2's lattice (a = 3.846, c = 8.550 Å), and is 8.1 Å thick, with its lowest 57% of atoms held and Al outermost. In rev-vdW-DF2 it had the lowest surface energy of 23 endings of 9 low-index faces that aren't polar, each in its smallest cell, at chemical potentials midway between those of the film's equilibria with its two neighbouring solids. In rev-vdW-DF2's tests of this slab with Cl, CO and an adatom, a finer k-mesh than the energies' moved an energy of adsorption by up to 0.01 eV (0.7%), a wider cell (where the site was the same) by 0.01 eV (0.6%), and more held layers by 0.04 eV (2.3%), where the percentages are of those energies' mean size.", "method": "Plane-wave PAW DFT in our DFT code. rev-vdW-DF2 made the structures and vibrations, from starts that learned potentials proposed, and r²SCAN+rVV10, optB88-vdW and RPBE are single points on those structures. optB88-vdW is close kin to rev-vdW-DF2, so their agreement shows little, and RPBE has no dispersion, so it binds large fragments too weakly. A star marks what is adsorbed. Each fragment is alone in its cell on a clean face, where a film that grows is crowded and rough. Energies are electronic, with no zero-point energy unless they say so. The slab is Al66Ta18, with its lowest 48 atoms held, in a cell of 1.40 nm² by 25 Å, with a dipole correction. Its k-mesh is 2×2 shifted for structures and 3×3 for energies, which are extrapolated from a Gaussian smearing of 0.2 eV. Each energy had a search for lower electronic states. rev-vdW-DF2's also tested for a magnet, and the other methods have spin only where it found one. Wavenumbers are with the slab held still, so by the reduced mass the stretch of a bond to one of its atoms is too low, by up to about half where that atom is much the lighter. Reactants and products are each at their lowest found, and apart, from runs that aren't among those timed here. Atoms count as bonded within 1.22 times the sum of their covalent radii plus 0.1 Å, and hollows of different stacking aren't told apart.", "search": "The learned potential PET-MAD began 18 scans and 40 guesses with the bonds half made, and refined the lowest, which it also tried at 24 other places. Another learned potential climbed from 32 copies of the lowest tops. DFT tried 3 of the lowest paths, and a lower one may exist. Moves between sites and conformers are taken to be faster than the step. One calculator jumped between all these structures, which is the likely cause of any warning on its trajectory's energy.", "known_errors": ["Against 15 barriers of small molecules on Ru, Rh, Ir and NiAl, derived from measurements (three are those of functionals that match molecular beams, one of them RPBE), the mean absolute error was 0.41 eV (46% of the mean size) in rev-vdW-DF2, 0.50 (55%) in r²SCAN+rVV10, 0.35 (39%) in optB88-vdW and 0.16 (18%) in RPBE. On average rev-vdW-DF2 put the 7 from the gas 0.56 eV (77%) too low, the 5 splittings on the surface 0.29 eV (31%) too low and the 3 recombinations 0.28 eV (22%) too high. In rev-vdW-DF2, 29 differences between them of over 0.2 eV (0.87 on average) were 58% off, and 86% had the right sign. So rev-vdW-DF2 missed our pass mark (0.2 eV and 25%, with differences under 50% off and 85% right in sign). RPBE met it. Trends between faces are barely tested. No measured case had a halogen, a precursor or a large ligand, or was on Mo or a silicide.", "A random 162 steps were searched again on PET-MAD alone, about three times as hard and from another seed. In rev-vdW-DF2 its top was over 0.1 eV lower (about 14% of a typical barrier) in 24, and that much higher in 11. Only 10 of the lower ones were converged saddles that lead to the products, and those were at most 0.5 eV lower.", "As a test of the program alone, VASP made r²SCAN+rVV10 single points on the same structures for 1099 steps of smaller fragments without spin. Its barriers differed from our DFT code's by a mean 0.004 eV (0.6% of their mean size), and by at most 0.03."], "outcome": "The top is a saddle that was converged on DFT's forces, with a negative curvature along its mode. DFT relaxations from its two sides gave the structures before and after it. Those could stop at 0.05 eV/Å, so either may be a shelf and no true minimum.", "top_above_the_reactants_eV": {"rev-vdW-DF2": 1.56, "r²SCAN+rVV10": 1.54, "optB88-vdW": 1.68, "RPBE": 1.9, "range": "0.36 eV, 22% of their mean size (0.14 eV without RPBE)"}, "reaction_energy_eV": {"rev-vdW-DF2": 0.6, "r²SCAN+rVV10": 0.66, "optB88-vdW": 0.58, "RPBE": 0.75, "range": "0.17 eV, 26% of their mean size (0.08 eV without RPBE)", "signs": "agree"}, "rates": {"about": "By transition-state theory, at kT/h over the highest in free energy of the top and the two sides, with no tunnelling, diffusion or count of equivalent paths. Where two fragments meet, a constant is per site, and is to be multiplied by both coverages. The adsorbate's atoms vibrate harmonically on a rigid slab, with imaginary modes and those under 50 cm⁻¹ raised to that, which understates the entropy of what is loosely bound.", "°C": [200, 300, 400], "forward": {"rev-vdW-DF2_zero_point_change_to_the_top_eV": -0.17, "rev-vdW-DF2_prefactor_over_the_top_at_300_°C_per_s": "9.0e+11", "log10_rate_constant_per_s": {"rev-vdW-DF2": [-2.9, -0.2, 1.6], "r²SCAN+rVV10": [-2.6, -0.1, 1.8], "optB88-vdW": [-4.2, -1.3, 0.7], "RPBE": [-6.4, -3.2, -0.9], "range": [3.8, 3.1, 2.7], "range_without_RPBE": [1.6, 1.2, 1.1]}}, "backward": {"rev-vdW-DF2_zero_point_change_to_the_top_eV": -0.03, "rev-vdW-DF2_prefactor_over_the_top_at_300_°C_per_s": "6.8e+12", "log10_rate_constant_per_s": {"rev-vdW-DF2": [2.8, 4.6, 5.9], "r²SCAN+rVV10": [3.7, 5.3, 6.4], "optB88-vdW": [1.3, 3.4, 4.8], "RPBE": [0.9, 3.0, 4.5], "range": [2.8, 2.3, 1.9], "range_without_RPBE": [2.4, 1.9, 1.6]}}}, "in_rev-vdW-DF2": {"apart": {"C2H5*": "C to 1 Al", "CH3CH*": "C to 2 Al", "H*": "H to 2 Al"}, "along_the_path": {"before": {"eV_against_the_top_on_the_structures_mesh": -1.48, "parting_C1–H2_Å": 1.1, "bonded": "C to 1 Al"}, "top": {"eV_against_the_top_on_the_structures_mesh": 0.0, "parting_C1–H2_Å": 1.68, "bonded": "C to 2 Al and 1 Ta; H to 1 Ta; H to 1 Al"}, "after": {"eV_against_the_top_on_the_structures_mesh": -0.43, "parting_C1–H2_Å": 2.63, "bonded": "C to 2 Al and 1 Ta; H to 2 Al and 1 Ta; H to 1 Al"}}, "at_the_top": {"bonds_to_the_slab_Å": {"C1–Al(s)": [2.03, 2.24], "C1–Ta(s)": [2.51], "H2–Ta(s)": [1.87], "H3–Al(s)": [1.95]}, "own_bonds_Å": {"C1–H3": 1.13, "C1–C4": 1.54, "C4–H5": 1.1, "C4–H6": 1.11, "C4–H7": 1.1}, "bader_charge_e": -1.59, "bader_charges_e": {"C1": -1.09, "H2": -0.42, "H3": -0.11, "C4": 0.03, "H5": -0.01, "H6": -0.01, "H7": 0.01}, "work_function_eV": {"clean": 4.01, "with_it": 3.77}, "d_band_centre_of_the_bonded_atoms_when_clean_eV": 0.47, "largest_move_of_a_slab_atom_Å": 0.11, "wavenumbers_cm-1": "802i 131 144 201 237 312 432 488 773 946 980 1010 1343 1357 1418 1426 1585 2615 2862 2946 2982", "structure_Å": "C1 0.00 0.00 1.10; H2 -0.59 1.49 0.59; H3 -0.98 -0.26 1.60; C4 0.77 0.63 2.28; H5 1.80 0.89 1.99; H6 0.28 1.57 2.62; H7 0.82 -0.06 3.14; Ta(s) -0.12 1.07 -1.17; Al(s) 1.30 -1.16 0.06; Al(s) -1.54 -1.13 -0.06"}}, "run_times": ["a search for a fragment's poses with the learned potential PET-MAD (91 atoms): 175 s on 16 vCPUs (AMD EPYC).", "a search for a step's saddles with the learned potential PET-MAD (91 atoms): 1,096 s on 16 vCPUs (AMD EPYC).", "rev-vdW-DF2 search for a saddle and its ends in our DFT code, with the learned potential PET-MAD choosing the steps (91 atoms): 1,180 s on 16 vCPUs (AMD EPYC).", "rev-vdW-DF2 relaxation of a slab in our DFT code (84 atoms): 35 s on 16 vCPUs (AMD EPYC).", "rev-vdW-DF2 single point on a slab in our DFT code, with a search for lower electronic states, 3 runs (84 to 91 atoms): 18 to 240 s each on 16 vCPUs (AMD EPYC).", "r²SCAN+rVV10 single point on a slab in our DFT code, with a search for lower electronic states, 2 runs (84 to 91 atoms): 126 to 128 s each on 16 vCPUs (AMD EPYC).", "optB88-vdW single point on a slab in our DFT code, with a search for lower electronic states, 2 runs (84 to 91 atoms): 29 to 44 s each on 16 vCPUs (AMD EPYC).", "RPBE single point on a slab in our DFT code, with a search for lower electronic states, 2 runs (84 to 91 atoms): 28 to 111 s each on 16 vCPUs (AMD EPYC, Intel Xeon).", "searches for saddles and their ends with a learned potential, and not DFT (91 atoms): 18 s on one shared H100.", "rev-vdW-DF2 force constants of an adsorbate by finite differences in our DFT code, 2 runs (91 atoms): 328 to 339 s each on 16 vCPUs (AMD EPYC)."]}